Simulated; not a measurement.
{"formula": "Cs2PrNpO6", "space_group": "Fm-3m", "property": "band gap", "method": {"name": "HSE06, without phonons or spin–orbit coupling, but for the values that name the coupling", "program": "our DFT code", "known_error": "In our three tests on gaps that end in an empty f level, HSE06 without spin–orbit coupling lay 0 to 1.1 eV above the measured optical gap."}, "notes": ["Real 4f levels can lie within the gap, and absorb light below it.", "The remaining notes are on the crystal's structure and ground state.", "Pr is calculated as trivalent, with its 4f electrons held in the core, so their moment and levels are left out. Its PAW file is pslibrary's, regenerated with an added f projector that was set by agreement with VASP.", "The ground state's values with spin–orbit coupling are our DFT code's without it, plus the changes that VASP finds in r²SCAN, since our DFT code can't add it with our PAW files that hold 4f electrons in the core."], "caution": "The crystal's structure or ground state is in some doubt; see the notes after the results.", "values": {"band_gap_eV": 3.03, "gap_type": "direct", "valence_top_at": "Γ", "conduction_bottom_at": "Γ", "least_direct_gap_eV": 3.03, "band_gap_with_spin_orbit_eV": 2.55, "least_direct_gap_with_spin_orbit_eV": 2.57}, "structure": {"cell": {"a": 8.935}, "sites": [["Cs", "8c", 0.25, 0.25, 0.25], ["Pr", "4a", 0, 0, 0], ["Np", "4b", 0.5, 0.5, 0.5], ["O", "24e", 0.2726, 0, 0]], "relaxed_in": "r²SCAN", "starting_structure": "a calculated one from the Alexandria database"}, "ground_state": {"method": "r²SCAN", "program": "our DFT code", "energy_above_hull_meV_per_atom": 48, "band_gap_eV": 1.35, "band_gap_with_spin_orbit_eV": 0.87, "magnetic_order_without_4f_moments": "none"}, "notes_on_the_results": {"notes": ["The gap with spin–orbit coupling is HSE06's, less the 0.48 eV that the coupling takes from the gap in VASP's r²SCAN on this structure. That is only an estimate, and may be too wide, since VASP's band edges weren't searched for. The least direct gap with it is estimated in the same way. The coupling can't be added in our DFT code, since our PAW files with 4f electrons in the core are only scalar-relativistic.", "The remaining notes are on the crystal's structure and ground state.", "Pr's filled 4f level can really lie above the anions' bands, and narrow the gap greatly. Pr₂O₃'s measured optical gap is 3.9 eV (quoted by Boust et al., arXiv:2110.00400), while in our test HSE06 gave 5.3 with Pr's 4f shell frozen. Pr is really tetravalent in oxides such as PrO₂, but is held trivalent here. By this crystal's formula, its anions need more than three electrons from each Pr, so it may really hold Pr⁴⁺, with another gap, a smaller volume and a lower energy.", "The ground state's band edges weren't searched for again with spin–orbit coupling, so its gap with that may be too wide."]}, "run_times": {"this_property": ["Our DFT code, HSE06 single point with band energies (10 atoms, 5×5×5 k-mesh, bands at 4 k-points): 1.7 min on 16 vCPUs (Intel Xeon)."]}}